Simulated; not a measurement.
{"formula": "La2TaS6", "space_group": "P2_1/c", "property": "band gap", "method": {"name": "HSE06, without phonons or spin–orbit coupling, but for the values that name the coupling", "program": "dft", "known_error": "In our tests HSE06 closed several narrow gaps, of up to 0.3 eV, and an optical one of 0.75 eV. A zero can also be false where the real crystal has a lower symmetry."}, "notes": ["The calculation keeps the crystal's symmetry, so it could miss a gap that needs orbitals or charges to order, or atoms to pair."], "values": {"band_gap_eV": 0.0, "band_gap_with_spin_orbit_eV": 0.0}, "structure": {"cell": {"a": 6.122, "b": 7.596, "c": 10.731, "beta": 122.4}, "sites": [["La", "4e", 0.2918, 0.1097, 0.7417], ["Ta", "2a", 0, 0, 0], ["S", "4e", 0.1667, 0.0253, 0.2611], ["S", "4e", 0.2044, 0.7096, 0.0488], ["S", "4e", 0.3816, 0.1611, 0.0468]], "relaxed_in": "r²SCAN", "starting_structure": "a calculated one from the Alexandria database"}, "ground_state": {"method": "r²SCAN", "program": "dft", "energy_above_hull_meV_per_atom": 78, "band_gap_eV": 0.0, "band_gap_with_spin_orbit_eV": 0.0, "magnetic_order": "none"}, "notes_on_the_results": {"notes": ["When HSE06 is made self-consistent with spin–orbit coupling, there is still no gap."]}, "run_times": {"this_property": ["HSE06 single point with band energies (18 atoms, 36 k-points, bands at 11 k-points): 32 s on 16 vCPUs (AMD EPYC).", "HSE06 single point (18 atoms, 36 k-points): 18 s on 16 vCPUs (AMD EPYC).", "r²SCAN+SOC single point with band energies (18 atoms, 72 k-points, with a search for the band edges over many further k-points): 17 s on 16 vCPUs (AMD EPYC).", "HSE06+SOC single point with band energies (18 atoms, 36 k-points, bands at 1 k-point): 3.4 min on 32 vCPUs (Intel Xeon).", "Together these used 2.1 vCPU-hours."]}}